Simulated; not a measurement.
{"fragment": "Rh(CO)2", "formula": "RhC2O2", "covered_by": "O*, 10 in the cell, or 9.9 a nm²", "face": "Rh(111)", "about": "Part of a network of reactions for the thermal atomic layer deposition of Rh on itself. The slab was cut from the crystal at rev-vdW-DF2's lattice (a = 3.811 Å), and is 6.6 Å thick, with its lowest 50% of atoms held. In rev-vdW-DF2's tests of this slab with Cl, CO and an adatom, a finer k-mesh than the energies' moved an energy of adsorption by up to 0.01 eV (0.6%), a wider cell (where the site was the same) by 0.04 eV (2.1%), and more held layers by 0.06 eV (3.0%), where the percentages are of those energies' mean size. The clean slab has no moment in rev-vdW-DF2, but r²SCAN+rVV10 has a magnetic state that is 3 meV an atom lower, which isn't used.", "method": "Plane-wave PAW DFT in our DFT code. rev-vdW-DF2 made the structures and vibrations, from starts that learned potentials proposed, and r²SCAN+rVV10, optB88-vdW and RPBE are single points on those structures. optB88-vdW is close kin to rev-vdW-DF2, so their agreement shows little. RPBE has no dispersion, so it binds large fragments too weakly, to the slab and to each other. A star marks what is adsorbed. Energies are electronic, with no zero-point energy unless they say so. PET-MAD ran with D3 dispersion. The slab is Rh64, with its lowest 32 atoms held, in a cell of 1.01 nm² by 25 Å, with a dipole correction. Its k-mesh is 2×2 shifted for structures and 3×3 shifted for energies, which are extrapolated from a Gaussian smearing of 0.2 eV. Each energy had a search for lower electronic states. rev-vdW-DF2's also tested for a magnet, and the other methods have spin only where it found one. In a bond or a structure the slab's atoms are marked (s) and the layer's (l), and z is from the slab's highest atom under the layer alone. Atoms count as bonded within 1.22 times the sum of their covalent radii plus 0.1 Å, and hollows of different stacking aren't told apart. Wavenumbers are with the slab held still, so by the reduced mass the stretch of a bond to one of its atoms is too low, by up to about half where that atom is much the lighter. The layer is held still too, so the stretch of a heavy atom's bond to one of its light atoms can be several times too low. The layer's copies are spectators, and whatever the equation names is added to them. Every structure has that same count, which stay whole on the slab but are arranged anew, and its energy is taken against the layer alone, as its own search arranged it, which needn't be the lowest way. What is added can squeeze the spectators into the rest of a small cell, which can cost more than on a wide face at this coverage. Only a metal atom that is added, bare or in a complex, may bond to spectators, and not if one of its ligands is their like. Any other bond to one counts as another species, and so as another step. Whether such a layer would form, or last at a process's temperature, isn't tested here.", "the_layer_alone_in_rev-vdW-DF2": {"copies_by_their_bonds": {"O to 3 Rh": 10}}, "known_errors": ["Against 9 binding energies of H, O and small molecules on Ru, Rh and Ir, derived from measurements, the mean absolute error was 0.33 eV (29% of the mean size) in rev-vdW-DF2, 0.49 (43%) in r²SCAN+rVV10, 0.33 (29%) in optB88-vdW and 0.29 (25%) in RPBE. In rev-vdW-DF2, all of them were too strong. RPBE's error is mostly that of NH₃ and two alkanes, which it binds too weakly or not at all. In rev-vdW-DF2, 7 differences between them of over 0.2 eV (0.61 on average) were 25% off, and 100% had the right sign. So rev-vdW-DF2 missed our pass mark (0.2 eV and 25%, with differences under 50% off and 85% right in sign). Trends between faces are barely tested. No measured case had a halogen, a precursor or a large ligand, or was on Mo or a compound.", "In all 26 whole reactions that were checked against tabulated enthalpies (of metal halides, carbonyls and RuO₄), all four methods put the way from the gaseous precursor to the film too far uphill, by a mean 1.6 to 1.9 eV a molecule (47% to 57% of the mean size). Their spread doesn't show this error, and how it's shared among the steps is unknown.", "That check is of clean faces. Among spectators only two values were checked, water's binding among O on Ru and CO's barrier to burning among O on Rh (with 0.44 of a layer, against the measured 0.5), and the mean absolute error was 0.18 eV (20% of the mean size) in rev-vdW-DF2, 0.33 (37%) in r²SCAN+rVV10, 0.18 (21%) in optB88-vdW and 0.27 (30%) in RPBE. These are too few for a pass.", "A lower arrangement may exist. A fragment that is no step's reactant has seldom had such a start.", "Of 161 random states and tops on covered faces, a search twice as long from another seed found one lower by over 0.1 eV for 29 (18%), by 1.12 eV at most, and only a higher one for 25. It found one for 1 of the 2 that had none.", "In 14 random cases with no spin in the narrower cells, VASP's r²SCAN+rVV10 gave the saddles' heights over their two ends within 0.008 eV of this program's on average (1.0% of their mean size), and 0.04 eV at worst."], "search": "The learned potential PET-MAD relaxed 56 starts, and then 48 changes to the lowest. Some were set aside, as it broke up (2 starts). Another learned potential relaxed the lowest again. DFT relaxed 5 of the proposed structures.", "reaction": "Rh(solid) + 2 CH4(g) + 2 H2O(g) → Rh(CO)2* + 6 H2(g)", "its_energy_eV": {"covered": {"rev-vdW-DF2": 3.59, "r²SCAN+rVV10": 3.88, "optB88-vdW": 3.25, "RPBE": 4.06, "range": "0.81 eV, 22% of their mean size (0.63 eV without RPBE)", "signs": "agree"}, "clean": {"rev-vdW-DF2": 2.54, "r²SCAN+rVV10": 2.74, "optB88-vdW": 2.41, "RPBE": 3.38}}, "rise_from_the_clean_face_eV": {"rev-vdW-DF2": 1.05, "r²SCAN+rVV10": 1.15, "optB88-vdW": 0.83, "RPBE": 0.68, "range": "0.47 eV, 51% of their mean size (0.32 eV without RPBE)", "signs": "agree"}, "in_rev-vdW-DF2": {"bonded": "Rh to 1 Rh; Rh to a spectator's O (×2)", "bonded_on_the_clean_face": "Rh to 3 Rh; C to 1 Rh; C to 3 Rh", "bonds_to_the_slab_Å": {"Rh1–Rh(s)": [2.79]}, "own_bonds_Å": {"Rh1–C2": 1.85, "C2–O3": 1.15, "Rh1–C4": 1.85, "C4–O5": 1.15}, "bader_charge_e": 0.67, "bader_charges_e": {"Rh1": 0.74, "C2": 1.04, "O3": -1.07, "C4": 1.04, "O5": -1.07}, "work_function_eV": {"the_layer_alone": 6.58, "with_it": 5.89}, "wavenumbers_cm-1": "30 47 58 87 103 120 170 421 434 469 483 488 600 2024 2079", "to_the_nearest_spectators_Å": ["Rh1–O(l) 2.08", "Rh1–O(l) 2.08", "Rh1–O(l) 3.44"], "structure_Å": "Rh1 0.00 0.00 2.61; C2 -0.04 -1.50 3.70; O3 -0.05 -2.43 4.36; C4 1.26 0.75 3.73; O5 2.06 1.21 4.42; Rh(s) 0.11 0.03 -0.18; O(l) 0.03 1.55 1.22; O(l) -1.31 -0.75 1.18; O(l) -0.01 -3.08 1.09"}, "notes_on_the_results": {"doubts": ["Rh(CO)2* on the clean face has a ligand that touches its Rh only by another atom than the usual C, which is 2.59 Å away."]}, "run_times": ["a search for a fragment's layers with the learned potential PET-MAD (84 atoms): 712 s on 16 vCPUs (AMD EPYC).", "anneals by molecular dynamics, and relaxations with a learned potential, and not DFT (74 atoms): 93 s on one shared H100.", "relaxations with a learned potential, and not DFT, 2 runs (74 to 79 atoms): 1 to 2 s each on one shared H100.", "rev-vdW-DF2 relaxation of a slab in our DFT code, 10 runs (74 to 79 atoms): 32 to 362 s each on 16 vCPUs (AMD EPYC, Intel Xeon).", "rev-vdW-DF2 single point on a slab in our DFT code, with a search for lower electronic states, 4 runs (74 to 79 atoms): 20 to 395 s each on 16 vCPUs (AMD EPYC, Intel Xeon).", "a search for a fragment's poses with the learned potential PET-MAD (69 atoms): 290 s on 16 vCPUs (AMD EPYC).", "a search for a fragment's poses among spectators with the learned potential PET-MAD (79 atoms): 355 s on 16 vCPUs (AMD EPYC).", "r²SCAN+rVV10 single point on a slab in our DFT code, with a search for lower electronic states, 2 runs (74 to 79 atoms): 158 to 175 s each on 16 vCPUs (AMD EPYC).", "optB88-vdW single point on a slab in our DFT code, with a search for lower electronic states, 2 runs (74 to 79 atoms): 47 to 50 s each on 16 vCPUs (AMD EPYC, Intel Xeon).", "RPBE single point on a slab in our DFT code, with a search for lower electronic states, 2 runs (74 to 79 atoms): 31 to 43 s each on 16 vCPUs (AMD EPYC).", "rev-vdW-DF2 force constants of an adsorbate by finite differences in our DFT code (79 atoms): 1,420 s on 16 vCPUs (Intel Xeon)."]}